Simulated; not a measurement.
{"series": "Core levels after a step on amorphous InGaZnO₄ with 6.9 OH per nm²: first MMe₃ binds at O–H and loses Me as CH₄; and in this step the grafted group loses Me as CH₄ to another O–H", "what_changes": "the central atom M", "about": "These values are gathered from the members' own records, and the series may have further members that aren't given here. A pair of members is compared in the methods that have both. The methods disagree on it if two put it in opposite orders, each by more than any stated margin, and it's otherwise too close to tell if one is within that margin. Signs are counted likewise. A percentage is null where the mean size is within the margin. Agreement between methods doesn't show that they're right.", "quantities": [{"quantity": "C 1s binding energy from the clean face's vacuum level, in eV", "methods_and_checks": ["Plane-wave PAW DFT in VASP 6.6.1, as the difference of total energies with and without a core hole, corrected on a surface for the hole's periodic images. Each functional takes the same structure, which r²SCAN+rVV10 in our DFT code relaxed, mostly from a learned potential's proposal. Each element's binding energies are tied to one measured line, so the functionals' agreement on their size shows little, and it's their changes between members that test them. The runs have a frozen core, and on our test molecules r²SCAN's 2p shifts of Al, Si, P and S were on average 6 to 7% larger than all-electron PySCF's, by up to 0.6 eV, and some metals' were off by as large a share or more. A small shift whose initial- and final-state parts nearly cancel can be off by a larger one. A member with unlike atoms of an element gives the sort that its note names. Unless the quantity names an element, that atom can be of another element from one member to the next, as the one that binds comes first. Outside metals each face has its own zero, its vacuum level, so a change of binding energy between faces includes that of their potentials, and spectra wouldn't show it as it stands. Members can differ in their site and coverage, and their own records have the known errors."], "members": [{"member": "Al", "note": "1s of C in CH3Al, bonded to 3 H and Al; its sort is unchecked against measurements", "r²SCAN": 287.87, "HSE06": 287.92, "PBEsol": 287.97}, {"member": "Ga", "note": "1s of C in CH3Ga, bonded to 3 H and Ga; its own record has a doubt; its sort is unchecked against measurements", "r²SCAN": 288.67, "HSE06": 288.7, "PBEsol": 288.73}], "agreement": {"margin": 0.1, "all methods": {"on_each_member's_sign": {"agree": 2, "disagree": 0}, "on_each_pair's_order": {"agree": 1, "disagree": 0}}, "HSE06 against r²SCAN": {"on_each_member's_sign": {"agree": 2, "disagree": 0}, "on_each_pair's_order": {"agree": 1, "disagree": 0}, "mean_difference": 0.04, "mean_absolute_difference_as_percent_of_the_mean_size": 0.0, "mean_absolute_difference_in_changes_between_members_as_percent_of_their_mean_size": 2.5}, "PBEsol against r²SCAN": {"on_each_member's_sign": {"agree": 2, "disagree": 0}, "on_each_pair's_order": {"agree": 1, "disagree": 0}, "mean_difference": 0.08, "mean_absolute_difference_as_percent_of_the_mean_size": 0.0, "mean_absolute_difference_in_changes_between_members_as_percent_of_their_mean_size": 5.0}}}, {"quantity": "shift from the substrate's own line, of a surface atom that the species has changed, in eV", "methods_and_checks": ["Plane-wave PAW DFT in VASP 6.6.1, as the difference of total energies with and without a core hole, corrected on a surface for the hole's periodic images. Each functional takes the same structure, which r²SCAN+rVV10 in our DFT code relaxed, mostly from a learned potential's proposal. Each element's binding energies are tied to one measured line, so the functionals' agreement on their size shows little, and it's their changes between members that test them. The runs have a frozen core, and on our test molecules r²SCAN's 2p shifts of Al, Si, P and S were on average 6 to 7% larger than all-electron PySCF's, by up to 0.6 eV, and some metals' were off by as large a share or more. A small shift whose initial- and final-state parts nearly cancel can be off by a larger one. A member with unlike atoms of an element gives the sort that its note names. Unless the quantity names an element, that atom can be of another element from one member to the next, as the one that binds comes first. Outside metals each face has its own zero, its vacuum level, so a change of binding energy between faces includes that of their potentials, and spectra wouldn't show it as it stands. Members can differ in their site and coverage, and their own records have the known errors."], "members": [{"member": "Al", "note": "1s of surface O bonded to Ga and In, and to Al of the species; its sort is unchecked against measurements", "r²SCAN": 0.83, "HSE06": 0.87, "PBEsol": 0.83}, {"member": "Ga", "note": "1s of surface O bonded to Ga and In, and to Ga of the species; its own record has a doubt; its sort is unchecked against measurements", "r²SCAN": 0.71, "HSE06": 0.75, "PBEsol": 0.74}], "agreement": {"margin": 0.1, "all methods": {"on_each_member's_sign": {"agree": 2, "disagree": 0}, "on_each_pair's_order": {"agree": 0, "disagree": 0, "too_close_to_tell": 1}}, "HSE06 against r²SCAN": {"on_each_member's_sign": {"agree": 2, "disagree": 0}, "on_each_pair's_order": {"agree": 1, "disagree": 0}, "mean_difference": 0.04, "mean_absolute_difference_as_percent_of_the_mean_size": 5.2, "mean_absolute_difference_in_changes_between_members_as_percent_of_their_mean_size": 0.0}, "PBEsol against r²SCAN": {"on_each_member's_sign": {"agree": 2, "disagree": 0}, "on_each_pair's_order": {"agree": 0, "disagree": 0, "too_close_to_tell": 1}, "mean_difference": 0.015, "mean_absolute_difference_as_percent_of_the_mean_size": 1.9, "mean_absolute_difference_in_changes_between_members_as_percent_of_their_mean_size": 25.0}}}]}